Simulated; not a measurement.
{"formula": "EuSnS2", "space_group": "P2_1/c", "property": "relaxed structure and formation energy", "method": {"name": "r²SCAN+rVV10", "program": "dft"}, "notes": ["The values with spin–orbit coupling rest on a further run, with no atom moved and the spins started along c. All the others leave it out.", "The hull is built from a list of measured and predicted phases of these elements, in the same method. Most of those were relaxed by a learned potential and then loosely by DFT, which in a few left the potential's cell as it was.", "A label such as S1 counts that element's sites, in the structure's order.", "Our list of phases has no other structure of this formula, so none was compared.", "r²SCAN can make the volume of a compound of divalent Eu 5% too small.", "r²SCAN+rVV10 can choose the wrong magnetic order, or give one to a crystal that really has none."], "caution": "Some of these results are doubtful; see the notes after them.", "structure": {"cell": {"a": 5.856, "b": 11.546, "c": 5.892, "beta": 95.33}, "sites": [["Eu", "4e", 0.0489, 0.1222, 0.2624], ["Sn", "4e", 0.4635, 0.6233, 0.7008], ["S", "4e", 0.0924, 0.1238, 0.7665], ["S", "4e", 0.4449, 0.6521, 0.1406]], "relaxed_in": "r²SCAN+rVV10", "before_relaxation": {"source": "a calculated one from the Open Quantum Materials Database", "space_group": "P2_1/c", "cell": {"a": 5.868, "b": 11.582, "c": 5.911, "beta": 94.41}, "sites": [["Eu", "4e", 0.0533, 0.1232, 0.2701], ["Sn", "4e", 0.4657, 0.6241, 0.7001], ["S", "4e", 0.0854, 0.1239, 0.7719], ["S", "4e", 0.4452, 0.6493, 0.1468]]}}, "values": {"formation_energy_eV_per_atom": -1.487, "energy_above_hull_meV_per_atom": 21, "cohesive_energy_eV_per_atom": 4.49, "band_gap_eV": 0.09, "gap_is_direct": false, "least_direct_gap_eV": 0.11, "density_g_per_cm3": 5.61, "volume_Å3_per_atom": 24.79, "magnetic_order": "ferromagnetic", "kind_of_order_is_decided_in_this_method": false, "net_moment_μB_per_formula_unit": 7.0, "formation_energy_with_spin_orbit_eV_per_atom": -1.48, "band_gap_with_spin_orbit_eV": 0.0, "dimensions_of_bonding": 3, "is_polar": false, "nearest_neighbours_Å": {"Sn–S": 2.59, "Eu–S": 2.94}, "neighbours": {"Eu": "6 S at 2.94 to 3.02 Å [EuS₆ octahedron, angles 78 to 113°]", "Sn": "6 S (3 at 2.59 to 2.62 and 3 at 3.28 to 3.34 Å) [SnS₃ trigonal pyramid]", "S1": "2 Sn at 2.59 and 3.28 Å and 4 Eu (1 at 2.94 and 3 at 2.96 Å)", "S2": "4 Sn (2 at 2.62, 1 at 3.31 and 1 at 3.34 Å, the nearest two 105° apart) and 2 Eu at 2.99 and 3.02 Å"}, "shortest_distances_of_other_pairs_Å": {"Sn–Sn": 3.75, "Eu–Sn": 3.77}, "lowest_mixture_of_other_formulas": [{"formula": "EuS", "space_group": "Fm-3m", "share_of_atoms": 0.5, "formation_energy_eV_per_atom": -2.493, "structure_is_from": "the Materials Project"}, {"formula": "SnS", "space_group": "Pnma", "share_of_atoms": 0.5, "formation_energy_eV_per_atom": -0.522, "structure_is_from": "the Materials Project"}], "energy_above_that_mixture_meV_per_atom": 21}, "notes_on_the_results": {"notes": ["DFT reaches this structure both by itself and after a learned potential has taken the relaxation's first steps. No distortion of lower symmetry was looked for, except any that an order of spins or orbitals brings, so the crystal may be unstable against one.", "Through its 6 S, Eu shares edges with 4 Eu and 8 Sn, and corners with 6 Eu (Eu–S–Eu 154 to 170°). Through its 6 S, Sn shares edges with 8 Eu and 4 Sn, and corners with 6 Sn (Sn–S–Sn 154 to 172°).", "The formation energy is relative to distorted bcc Eu (antiferromagnetic in r²SCAN+rVV10), grey Sn and orthorhombic S₈.", "The relaxed crystal is itself among the listed phases, one built by analogy with a form of BaSnS₂.", "The magnetic order is undecided, since the lowest states are too close to rank with confidence.", "The band gap is indirect, from Γ to a point near k = (0.43, 0, −0.03). Both edges of the gap belong to the majority spin. The least direct gap within one spin lies at a point near k = (0.41, 0, −0.03). r²SCAN puts europium's filled 4f states too high, so the real gap may be much wider than r²SCAN's. Here k is in the reciprocal axes of the conventional cell.", "With spin–orbit coupling it has no gap, as the valence and conduction bands, of both spins together, overlap by at least 0.02 eV."], "on_the_method": {"known_error": "On compounds with a large volume per atom in our tests, it missed measured formation enthalpies by 0.06 eV per atom and volumes by 1.7% on average. Its competing phases and elements may have used any of our builds. Put on one zero, their energies agreed within 0.13 meV per atom in nine of ten, but about one magnetic run in fifty ended in another state."}}, "run_times": {"relaxation_and_ground_state": ["The learned potential PET-OMat, first guess at the structure, which DFT may not use (16 atoms): 12 s on 4 vCPUs (Intel Xeon).", "r²SCAN+rVV10 single point, 2 runs (16 atoms, 24 k-points, spin-polarised): 47 to 58 s each on 4 vCPUs (Intel Xeon).", "r²SCAN+rVV10 single point, 24 runs (spin-polarised): from 20 s (16 atoms, 112 k-points, light settings) to 2.5 min (32 atoms, 126 k-points) on 16 vCPUs, summing to 16 min.", "r²SCAN+rVV10 relaxation, 2 runs (16 atoms, spin-polarised): 39 s (24 k-points, 5 steps) and 1.7 min (100 k-points, 9 steps) on 16 vCPUs (Intel Xeon).", "r²SCAN+rVV10 single point with band energies, 4 runs (16 atoms, spin-polarised): from 32 s (72 k-points, bands at 16 k-points) to 92 s (252 k-points, bands at 19 k-points) on 16 vCPUs (Intel Xeon), summing to 4.9 min.", "r²SCAN+rVV10+SOC single point with band energies (16 atoms, 72 k-points, bands at 16 k-points): 70 s on 16 vCPUs (Intel Xeon).", "Together these used 6.7 vCPU-hours."]}}